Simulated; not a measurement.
{"formula": "RbFe(HPO3)2", "space_group": "P6_3mc", "property": "Bader charges", "method": {"name": "r²SCAN+U (U = 2.5 eV on Fe), with Bader's analysis of the density", "program": "our DFT code", "known_error": "In our tests on over 100 crystals, our DFT code's and VASP's mean charges of an element differed by 0.01 e in the median, and by about 0.3 e at most, in perchlorates, where our DFT code's match a calculation with all the electrons."}, "notes": ["A Bader charge is not an oxidation state: in a salt it's usually smaller, and in an alloy it also counts how the atoms share the space.", "Our own script averages the atoms' charges, and gives any maximum of the density on a bond between two like atoms of a non-metal or metalloid to those atoms.", "The remaining notes are on the crystal's structure and ground state.", "In our tests on oxides, the gap in r²SCAN with a U missed measured ones by 0.5 eV on average, and was about as often too wide as too narrow.", "r²SCAN+U can choose the wrong magnetic order, or give one to a crystal that really has none."], "values": {"mean_charges_e": {"Rb": 0.9, "Fe": 2.08, "H": -0.58, "P": 3.68, "O": -1.53}, "mean_basin_volumes_Å3": {"Rb": 25.6, "Fe": 7.4, "H": 8.9, "P": 3.6, "O": 15.8}}, "structure": {"cell": {"a": 5.357, "c": 12.729}, "sites": [["Rb", "2b", "1/3", "2/3", 0], ["Fe", "2b", "1/3", "2/3", 0.2948], ["H", "2a", 0, 0, 0.24], ["H", "2b", "1/3", "2/3", 0.5602], ["P", "2a", 0, 0, 0.3492], ["P", "2b", "1/3", "2/3", 0.6705], ["O", "6c", 0.1569, 0.8431, 0.3875], ["O", "6c", 0.4917, 0.5083, 0.7016]], "relaxed_in": "r²SCAN+U (U = 2.5 eV on Fe)", "starting_structure": "a calculated one from the Materials Cloud three-dimensional crystals database, as copied in the data set Massive Atomic Diversity"}, "ground_state": {"method": "r²SCAN+U", "program": "our DFT code", "energy_above_hull_meV_per_atom": 26, "magnetic_order": "antiferromagnetic"}, "notes_on_the_results": {"notes": ["The basins leave out 3% of the cell, where the density is under 0.001 electrons per bohr³."]}, "run_times": {"this_property": ["Our DFT code, r²SCAN+U single point with Bader charges (48 atoms, 72 k-points, spin-polarised): 94 s on 16 vCPUs (AMD EPYC)."]}}